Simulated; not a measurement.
{"formula": "La21Fe8C12Sb7", "space_group": "Fm-3m", "property": "altermagnetism and spin splitting", "method": {"name": "r²SCAN", "program": "dft", "known_error": "Its classing of a given order agreed with a second analysis for all 137 antiferromagnets in our tests, so it is as sure as the calculated order and structure."}, "notes": ["The values leave out spin–orbit coupling.", "The remaining notes are on the crystal's structure and ground state.", "r²SCAN puts the magnetic metals Cr, Fe and Co too low in energy beside many of their compounds, so one that has been made can seem unstable, most of all where that element is among its competing phases.", "r²SCAN can give a metal moments that are too large, or that the real one lacks, and can choose the wrong order."], "caution": "The crystal's structure or ground state is in some doubt; see the notes after the results.", "values": {"is_altermagnet": false, "largest_spin_moment_within_a_sphere_μB": 1.75}, "structure": {"cell": {"a": 16.534}, "sites": [["La", "4a", 0, 0, 0], ["La", "32f", 0.367, 0.367, 0.367], ["La", "48h", 0, 0.1722, 0.1722], ["Fe", "32f", 0.1953, 0.1953, 0.1953], ["C", "48g", 0.1096, 0.25, 0.25], ["Sb", "4b", 0.5, 0.5, 0.5], ["Sb", "24e", 0.2724, 0, 0]], "relaxed_in": "r²SCAN", "starting_structure": "a measured one from the Crystallography Open Database"}, "ground_state": {"method": "r²SCAN", "program": "dft", "energy_above_hull_meV_per_atom": 30, "magnetic_order": "antiferromagnetic"}, "notes_on_the_results": {"notes": ["In the calculated order, spins are opposed in 2/3 of the Fe–Fe pairs at 2.56 Å. The real crystal's pattern can be another.", "It isn't an altermagnet, since a translation takes one spin's atoms to the other's, which makes the two spins' bands the same at every k-point. None of the orders that were searched is one.", "The remaining notes are on the crystal's structure and ground state.", "In its magnetic order, a distortion shifts atoms by up to 0.02 Å, which is averaged out in the structure that is given."]}}